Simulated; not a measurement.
{"formula": "Ag2PHSe4", "space_group": "P1", "property": "spin–orbit splittings at the band edges", "method": {"name": "r²SCAN with spin–orbit coupling", "program": "dft", "known_error": "In our tests on 11 semiconductors with no atom heavier than tellurium, r²SCAN's split-off energies were typically 5% under the measured ones (in Carrier and Wei, arXiv:cond-mat/0403409), while its gaps are usually too narrow, and its spin splittings have had only one test against measurement (Sakano et al., arXiv:1205.3005)."}, "notes": ["The bands, and so the gap, were made self-consistent with spin–orbit coupling, with no atom moved.", "Coordinates of k are in the reciprocal axes of the conventional cell.", "The remaining notes are on the crystal's structure and ground state.", "r²SCAN puts Cu's and Ag's filled d levels too high, so such a compound's gap is typically 0.6 to 1.1 eV too narrow, and can close."], "values": {"r²SCAN_gap_without_the_coupling_eV": 1.39, "r²SCAN_gap_with_the_coupling_eV": 1.37, "valence_top_at": "near k = (−0.44, 0.44, 0.03)", "conduction_bottom_at": "Γ", "valence_spin_splitting_meV": 34, "valence_spin_splitting_coefficient_α_eV_Å": 0.22, "conduction_spin_splitting_meV": 0, "conduction_spin_splitting_coefficient_α_eV_Å": 0.15}, "structure": {"cell": {"a": 5.83, "b": 5.93, "c": 6.558, "alpha": 114.52, "beta": 112.57, "gamma": 94.49}, "sites": [["Ag", "1a", 0, 0, 0], ["Ag", "1a", 0.1785, 0.8851, 0.5822], ["P", "1a", 0.7509, 0.2772, 0.5467], ["H", "1a", 0.5306, 0.432, 0.1834], ["Se", "1a", 0.1243, 0.5841, 0.7801], ["Se", "1a", 0.4185, 0.4131, 0.3456], ["Se", "1a", 0.6431, 0.2087, 0.8088], ["Se", "1a", 0.7642, 0.9207, 0.2596]], "relaxed_in": "r²SCAN", "starting_structure": "a calculated one from the Alexandria database"}, "ground_state": {"method": "r²SCAN", "program": "dft", "energy_above_hull_meV_per_atom": 18, "magnetic_order": "none"}, "notes_on_the_results": {"notes": ["Without the coupling, neither edge is a threefold level that lies clear of the other bands, so no split-off energy is given.", "Spins at the valence edge: the band's two branches lie 34 meV apart. The edge lies 0.098 Å⁻¹ from the zone-boundary point k = (0.5, −0.5, 0), where time reversal makes them meet, and 14 meV higher than the band there. Near that point they part by 2αk, with a linear coefficient α of 0.22 eV Å roughly along [2 −1 0] and 0.06 across it. The spins keep mostly to one axis, roughly along [2 3 1]. Their component along it makes up 91% of their squared length, with each direction of k weighted by its splitting squared. Rashba's pattern makes up 28% of the spins' squared length, with the same weights.", "Spins at the conduction edge: the band's two branches lie within 1 meV of each other. Near Γ they part by 2αk, with a linear coefficient α of 0.15 eV Å roughly along [3 2 0], 0.11 roughly along [1 −3 −1], and next to nothing at right angles to both. The spins circle round the point at right angles to k, in Rashba's pattern. Their component along any one axis makes up at most 63% of their squared length, with each direction of k weighted by its splitting squared. Rashba's pattern makes up 91% of the spins' squared length, with the same weights."]}, "run_times": {"this_property": ["r²SCAN+SOC single point with band energies (8 atoms, 4×4×4 k-mesh, with a search for the band edges over many further k-points): 67 s on 16 vCPUs (Intel Xeon)."]}}